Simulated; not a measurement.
{"formula": "Ca2TiMoO6", "space_group": "P-1", "property": "band gap and magnetic moments under pressure", "method": {"name": "r²SCAN+U (U = 1.4 eV on Ti and 2.7 eV on Mo), from cells of slightly less and more volume with the shape and atoms relaxed, at 0 K", "program": "dft", "known_error": "In our tests of r²SCAN on nine mostly stiff crystals without moments, the gap's dE/d ln V was on average 1.0 eV from the measured one and its dE/dP 7 meV per GPa, though a soft crystal's error per GPa can be many times that, and those tests say nothing of a magnet's slopes."}, "notes": ["The remaining notes are on the crystal's structure and ground state.", "The gap in r²SCAN+U may be too narrow, but a U on Mo or W can also open a gap in a crystal that is really a metal.", "r²SCAN+U can choose the wrong magnetic order, or give one to a crystal that really has none.", "With a U, an order of the d orbitals can distort a crystal far more than it really does."], "caution": "Some of these results are doubtful; see the notes after them.", "structure": {"cell": {"a": 5.421, "b": 5.573, "c": 7.673, "alpha": 89.89, "beta": 89.73, "gamma": 89.98}, "sites": [["Ca", "2i", 0.0143, 0.5529, 0.251], ["Ca", "2i", 0.4884, 0.0449, 0.249], ["Ti", "1a", 0, 0, 0], ["Ti", "1b", 0, 0, 0.5], ["Mo", "1e", 0.5, 0.5, 0], ["Mo", "1h", 0.5, 0.5, 0.5], ["O", "2i", 0.0863, 0.0255, 0.7496], ["O", "2i", 0.1958, 0.285, 0.4516], ["O", "2i", 0.2018, 0.2928, 0.0446], ["O", "2i", 0.2873, 0.8026, 0.0458], ["O", "2i", 0.2937, 0.7947, 0.4545], ["O", "2i", 0.4135, 0.5241, 0.7501]], "relaxed_in": "r²SCAN+U (U = 1.4 eV on Ti and 2.7 eV on Mo)", "starting_structure": "a calculated one from the Open Quantum Materials Database"}, "values": {"gap_slope_with_pressure_meV_per_GPa": -5.1, "gap_slope_with_log_volume_eV": 0.94, "least_direct_gap_slope_with_log_volume_eV": 0.38, "log_moment_slope_with_log_volume": 0.18, "hydrostatic_bulk_modulus_GPa": 185}, "ground_state": {"method": "r²SCAN+U", "program": "dft", "energy_above_hull_meV_per_atom": 5, "band_gap_eV": 1.27, "magnetic_order": "antiferromagnetic"}, "notes_on_the_results": {"notes": ["With 2% less and more volume (steps of 0.02 in ln V), and the shape and atoms relaxed, in the same magnetic order, the pressure changes by +3.86 and −3.54 GPa, which is a bulk modulus of 185 GPa. Each 1% of volume changes a by 0.36%, b by 0.31% and c by 0.33%, and the angles too.", "The r²SCAN+U gap changes by −20 meV when squeezed and by +18 meV when stretched, so dE/d ln V is 0.94 eV and dE/dP is −5.1 meV per GPa.", "The least direct gap changes by −8 meV when squeezed and by +7 meV when stretched, so its dE/d ln V is 0.38 eV and its dE/dP is −2.1 meV per GPa.", "The integral of the spin density's size, which is 0.21 μB per atom, changes by −0.36% when squeezed and by +0.37% when stretched, so d ln m/d ln V is 0.18.", "A slope of under 1 eV in the volume is within the method's error, so even its sign is unsure.", "The remaining notes are on the crystal's structure and ground state.", "The crystal's structure is within 0.1 Å of space group P2_1/m.", "The crystal's relaxation began in space group P2_1/m with 20 atoms in the primitive cell, and didn't keep that symmetry."]}, "run_times": {"this_property": ["r²SCAN+U relaxation in a fixed cell, 9 runs (40 atoms, 90 k-points, spin-polarised): from 54 s (1 step) to 3.5 min (6 steps) on 16 vCPUs (AMD EPYC), summing to 22 min.", "r²SCAN+U single point with band energies, 3 runs (40 atoms, 90 k-points, spin-polarised): from 73 s to 97 s (both of those: bands at 46 k-points) on 16 vCPUs (AMD EPYC), summing to 4.2 min.", "Together these used 7.0 vCPU-hours."]}}